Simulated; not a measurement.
{"formula": "AgTiF6", "space_group": "P-1", "property": "relaxed structure and formation energy", "method": {"name": "r²SCAN", "program": "dft", "known_error": "On oxides and halides in our tests, it missed measured formation enthalpies by 0.07 eV per atom and volumes by 1% on average. Its competing phases and elements may have used any of our builds. Put on one zero, their energies agreed within 0.13 meV per atom in nine of ten, but about one magnetic run in fifty ended in another state."}, "notes": ["The hull is built from a list of measured and predicted phases of these elements, in the same method. Most of those were relaxed by a learned potential and then loosely by DFT, which in a few left the potential's cell as it was.", "In our tests the cohesive energies of 22 transition metals missed by 0.4 eV per atom on average, and a compound carries its elements' errors in proportion.", "A label such as F1 counts that element's sites, in the structure's order.", "The formation energy is relative to fcc Ag, ω-Ti (lower in r²SCAN than its usual form) and F₂ molecules.", "Our list of phases has no other structure of this formula, so none was compared.", "Its gap is called direct or indirect in the zone of the magnetic cell, which is twice as large as the crystal's primitive cell and folds its bands.", "r²SCAN can choose the wrong magnetic order, or give one to a crystal that really has none."], "caution": "Some of these results are doubtful; see the notes after them.", "values": {"formation_energy_eV_per_atom": -2.768, "energy_above_hull_meV_per_atom": 0, "cohesive_energy_eV_per_atom": 4.37, "band_gap_eV": 1.05, "gap_is_direct": false, "least_direct_gap_eV": 1.07, "density_g_per_cm3": 4.04, "volume_Å3_per_atom": 13.85, "magnetic_order": "antiferromagnetic", "kind_of_order_is_decided_in_this_method": true, "net_moment_μB_per_formula_unit": 0.0, "dimensions_of_bonding": 3, "is_polar": false, "nearest_neighbours_Å": {"Ti–F": 1.83, "Ag–F": 2.11}, "neighbours": {"Ag": "6 F (4 at 2.11 and 2 at 2.46 Å) [AgF₆ octahedron, uneven bonds, angles 85 to 95°]", "Ti": "6 F (2 at 1.83 and 4 at 1.90 Å) [TiF₆ octahedron]", "F1": "1 Ti at 1.90 Å and 1 Ag at 2.11 Å (Ti–F–Ag 140°)", "F2": "1 Ti at 1.83 Å and 1 Ag at 2.46 Å (Ti–F–Ag 138°)", "F3": "1 Ti at 1.90 Å and 1 Ag at 2.11 Å (Ti–F–Ag 136°)"}, "shortest_distances_of_other_pairs_Å": {"Ag–Ti": 3.71}, "lowest_mixture_of_other_formulas": [{"formula": "TiF4", "space_group": "Pnma", "share_of_atoms": 0.625, "formation_energy_eV_per_atom": -3.623, "structure_is_from": "the Materials Project"}, {"formula": "AgF2", "space_group": "Pbca", "share_of_atoms": 0.375, "formation_energy_eV_per_atom": -1.328, "structure_is_from": "the Materials Project"}], "energy_above_that_mixture_meV_per_atom": -6}, "measured": ["Measured at an unlisted temperature: a = 5.160 Å, b = 5.161 Å, c = 5.675 Å, α = 91.28°, β = 116.97° and γ = 118.47° (Fischer and Müller, Zeitschrift für anorganische und allgemeine Chemie, 2001; COD 1509334). The relaxed volume is 1.8% smaller. In the measured cell, the relaxed fractional coordinates put every atom within 0.15 Å of its measured place.", "Measured: volume 14.10 Å³/atom (diffraction)."], "structure": {"cell": {"a": 5.07, "b": 5.2, "c": 5.788, "alpha": 93.59, "beta": 116.8, "gamma": 119.23}, "sites": [["Ag", "1a", 0, 0, 0], ["Ti", "1g", 0, 0.5, 0.5], ["F", "2i", 0.1271, 0.3988, 0.2635], ["F", "2i", 0.1506, 0.2946, 0.7118], ["F", "2i", 0.474, 0.8818, 0.7291]], "relaxed_in": "r²SCAN", "before_relaxation": {"source": "a measured one from the Crystallography Open Database", "space_group": "P-1", "cell": {"a": 5.16, "b": 5.161, "c": 5.675, "alpha": 91.28, "beta": 116.97, "gamma": 118.47}, "sites": [["Ag", "1a", 0, 0, 0], ["Ti", "1g", 0, 0.5, 0.5], ["F", "2i", 0.1303, 0.3929, 0.2671], ["F", "2i", 0.1434, 0.2839, 0.7236], ["F", "2i", 0.4592, 0.8502, 0.7277]]}}, "notes_on_the_results": {"notes": ["DFT reaches this structure both by itself and after a learned potential has taken the relaxation's first steps. No distortion of lower symmetry was looked for, except any that an order of spins or orbitals brings, so the crystal may be unstable against one.", "Through its 6 F, Ag shares corners with 6 Ti. Through its 6 F, Ti shares corners with 6 Ag.", "The relaxed crystal is itself among the listed phases, one from the Materials Project, and the Materials Project or the COD lists a sample in its space group.", "Without a U, the gap in r²SCAN of a compound with moments on an open d shell can be several times too narrow."]}, "run_times": {"relaxation_and_ground_state": ["r²SCAN single point, 6 runs (8 atoms): from 8 s (180 k-points, light settings) to 11 s (180 k-points, spin-polarised, light settings) on 4 vCPUs (AMD EPYC), summing to 61 s.", "r²SCAN single point, 12 runs (spin-polarised): from 7 s (8 atoms, 216 k-points, light settings) to 15 s (16 atoms, 196 k-points) on 16 vCPUs (AMD EPYC), summing to 2.0 min.", "r²SCAN relaxation, 2 runs (8 atoms, spin-polarised): 14 s (180 k-points, 7 steps) and 14 s (100 k-points, 8 steps) on 16 vCPUs (AMD EPYC).", "r²SCAN single point with band energies, 3 runs (16 atoms, 196 k-points, spin-polarised): from 20 s (bands at 30 k-points) to 27 s (bands at 146 k-points) on 16 vCPUs (AMD EPYC), summing to 68 s.", "Together these used 61 vCPU-minutes."]}}